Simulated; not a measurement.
{"material": "amorphous Si₃₇B₃₄P₂₉ oxide", "nominal_atomic_percent": {"B": 11.43, "O": 66.39, "P": 9.75, "Si": 12.44}, "how_its_cells_were_made": "The learned potential PET-MAD-S 1.6 cooled 6 melts of about 102 atoms (starting temperature 3800 to 4500 K) at 100 to 120 K/ps, with its pressure corrected to DFT's, to 45% of their starting temperature, and then to 300 K in a few ps. VASP, in r²SCAN+rVV10 without spin, then relaxed each glass's atoms and volume at 0 K. Springs kept the hot anions from pairing. So fast a quench leaves more disorder than a real glass has, and the composition may really crystallise or unmix.", "cell": "Number 6 of 6. One cell's values scatter about the glass's.", "atoms_in_the_cell": {"B": 12, "O": 69, "P": 10, "Si": 13}, "structure": {"method": "A learned potential's quench, last relaxed in r²SCAN+rVV10 by our DFT code.", "cubic_cell_side_angstrom": 11.019, "positions_angstrom": {"B": [[1.69, 8.66, 8.96], [1.92, 4.17, 9.46], [9.17, 5.19, 6.4], [9.92, 5.8, 8.67], [7.29, 6.51, 7.24], [8.53, 3.88, 4.43], [9.99, 4.15, 2.52], [5.92, 9.92, 9.09], [10.23, 8.16, 9.08], [8.7, 9.41, 1.26], [3.97, 10.25, 2.56], [5.62, 5.28, 8.46]], "O": [[1.35, 9.55, 7.91], [1.18, 8.72, 4.6], [9.82, 9.63, 4.75], [5.92, 10.26, 7.81], [2.37, 9.43, 10.14], [10.28, 7.49, 3.6], [10.33, 5.13, 9.79], [5.3, 10.48, 3.03], [3.79, 7.7, 0.19], [8.98, 10.45, 0.35], [10.52, 7.64, 6.16], [9.95, 5.1, 7.52], [1.8, 2.0, 1.46], [2.7, 5.64, 6.95], [3.21, 0.47, 2.81], [7.64, 2.83, 8.57], [6.3, 7.35, 0.58], [4.88, 5.24, 0.16], [3.99, 10.11, 0.97], [3.14, 6.87, 4.51], [9.02, 3.5, 3.21], [5.58, 2.05, 3.56], [1.24, 3.77, 8.37], [8.16, 6.09, 6.31], [8.52, 8.21, 0.62], [1.48, 1.78, 3.9], [5.73, 6.78, 4.82], [9.38, 4.27, 5.42], [1.16, 0.18, 5.8], [8.57, 9.61, 2.54], [4.66, 4.53, 4.16], [7.55, 0.31, 4.11], [9.56, 9.45, 9.09], [7.8, 6.63, 2.55], [2.37, 4.5, 1.73], [7.34, 8.86, 4.81], [7.15, 9.9, 9.8], [4.08, 2.84, 0.83], [9.44, 7.1, 8.77], [6.45, 3.19, 10.69], [2.53, 5.39, 9.51], [0.49, 8.03, 9.44], [8.77, 0.79, 9.44], [8.24, 0.9, 6.94], [9.97, 4.01, 1.14], [4.84, 9.04, 5.83], [5.33, 3.92, 8.61], [10.58, 6.56, 1.05], [4.84, 9.43, 9.77], [1.57, 7.19, 2.52], [3.34, 9.1, 3.09], [0.75, 10.89, 2.31], [8.23, 5.83, 0.17], [6.92, 5.62, 8.25], [1.29, 1.14, 8.19], [6.19, 4.03, 2.1], [4.63, 6.53, 2.45], [10.12, 1.27, 4.68], [10.87, 5.02, 3.11], [4.64, 6.21, 8.48], [5.37, 0.54, 5.56], [3.43, 10.94, 7.16], [2.72, 7.68, 8.54], [7.18, 3.87, 4.63], [9.99, 2.42, 8.1], [5.53, 1.44, 9.1], [0.75, 2.6, 6.09], [2.0, 3.29, 10.52], [6.65, 7.69, 7.09]], "P": [[1.76, 0.88, 2.6], [6.17, 2.74, 9.22], [3.05, 6.22, 8.23], [10.69, 8.32, 4.88], [8.64, 1.68, 8.08], [2.56, 3.28, 0.96], [7.71, 6.95, 1.13], [8.61, 10.33, 9.87], [0.48, 1.41, 5.09], [3.71, 9.21, 10.82]], "Si": [[5.91, 3.61, 3.66], [4.85, 10.47, 6.6], [5.39, 3.82, 0.75], [0.12, 6.53, 2.57], [5.94, 0.56, 4.03], [1.83, 10.91, 7.29], [8.34, 9.92, 4.11], [4.84, 6.68, 0.9], [6.16, 8.12, 5.59], [4.49, 6.14, 4.02], [0.57, 2.5, 7.71], [2.35, 8.02, 3.68], [9.82, 5.36, 0.28]]}}, "density": {"method": "The volume that VASP's r²SCAN+rVV10 gave after the learned potential's quench.", "known_error": "It was 4% from the measured density (root mean square) in 45 oxide glasses and dense films.", "g_per_cm3": 2.37}, "thermal_conductivity": {"method": "Calculated by the harmonic theory of Allen and Feldman, in r²SCAN+rVV10 without spin, by our plane-wave PAW DFT code. That relaxed the cell's atoms again at its volume, to 0.003 eV/Å, and found its force constants by perturbation theory, at 500 eV and Γ. They were interpolated to 4×4×4 wavevectors, with the long-ranged forces of the Born charges. A mode's diffusivity sums its couplings to the others by the heat flux, and we gave that sum's delta function a Gaussian's standard deviation of 1.6 meV, which is four spacings of the lower half of the modes. The modes have Bose–Einstein statistics, and the structure is frozen at every temperature. Anharmonicity, the long free paths of sound waves, any electrons' heat and a film's interfaces are left out.", "known_error": "It usually reads low, and it failed its check on films. For about 55 bulk oxide glasses at room temperature, it gave a median 0.8 of the measured value, and 0.65 to 1.1 for eight in ten. About a quarter of those were measured as diffusivities, which we multiplied by our own heat capacities. For 19 oxide and nitride films the median was 0.8 too, but that range was 0.5 to 1.6, and it predicted the changes between one laboratory's films no better than assuming none. In–Zn and In–Ga–Zn oxides read 0.45 to 0.75, and no oxide of Hf or Zr could be checked. Other temperatures are nearly unchecked, and the cold values can be much lower still, as Si₃N₄'s was at 100 K.", "at_300_k_w_per_m_k": 0.798, "along_x_y_and_z_at_300_k_w_per_m_k": [0.841, 0.763, 0.789], "by_temperature_w_per_m_k": {"100 K": 0.401, "150 K": 0.545, "200 K": 0.652, "250 K": 0.733, "300 K": 0.798, "400 K": 0.892, "500 K": 0.955, "600 K": 0.998}}, "dielectric_response": {"method": "Perturbation theory in r²SCAN+rVV10 by our DFT code, on a shifted 2×2×2 mesh, with the ions' part from the harmonic modes at Γ. One soft mode can dominate that part in a cell.", "known_error": "These weren't themselves checked against measurements. In 356 oxide cells both constants were a median 2% above those of a method in VASP, whose static constant erred by about 25% against measured oxides. That one was 1.6 to 1.8 times too high for five of nine films with much La or Zr, and only 0.4 to 0.6 of the four highest measured constants, those of Nb₂O₅, SrTa₂O₆, LaLuO₃ and a bismuth borate.", "electronic_dielectric_constant": 2.3, "static_dielectric_constant": 4.41, "mean_born_charges_e": {"B": 2.43, "O": -1.55, "P": 3.52, "Si": 3.31}}, "run_times": ["r²SCAN+rVV10 relaxation, perturbation theory with a field and Allen–Feldman sums in our DFT code (104 atoms): 438 s on 16 vCPUs (AMD EPYC)."]}